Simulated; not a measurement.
{"material": "amorphous B₄₅Al₃₂P₂₃ oxide", "nominal_atomic_percent": {"Al": 11.72, "B": 16.48, "O": 63.37, "P": 8.42}, "how_its_cells_were_made": "The learned potential PET-MAD-S 1.6 cooled 6 melts of about 98 atoms (starting temperature 3700 to 4200 K) at 100 to 120 K/ps, with its pressure corrected to DFT's, to 45% of their starting temperature, and then to 300 K in a few ps. VASP, in r²SCAN+rVV10 without spin, then relaxed each glass's atoms and volume at 0 K. Springs kept the hot anions from pairing. So fast a quench leaves more disorder than a real glass has, and the composition may really crystallise or unmix.", "caution": "Some of these results are doubtful; see the notes after them.", "cell": "Number 1 of 6. One cell's values scatter about the glass's.", "atoms_in_the_cell": {"Al": 12, "B": 16, "O": 62, "P": 8}, "structure": {"method": "A learned potential's quench, last relaxed in r²SCAN+rVV10 by our DFT code.", "cubic_cell_side_angstrom": 10.859, "positions_angstrom": {"Al": [[7.48, 9.53, 2.56], [7.98, 9.51, 10.49], [4.56, 6.96, 0.44], [1.49, 7.77, 8.74], [9.44, 9.29, 5.13], [4.12, 0.55, 5.77], [4.23, 3.83, 9.84], [8.06, 2.32, 6.79], [5.57, 2.92, 2.01], [5.49, 5.96, 5.34], [10.64, 9.35, 2.46], [1.54, 5.32, 2.94]], "B": [[3.52, 0.19, 0.99], [4.8, 3.05, 4.94], [9.95, 4.94, 3.7], [10.56, 2.33, 7.74], [5.0, 7.85, 3.09], [3.05, 7.27, 4.56], [9.3, 6.57, 5.35], [6.27, 1.97, 8.72], [7.79, 1.19, 1.01], [2.97, 10.15, 8.01], [1.28, 8.86, 4.64], [2.09, 3.31, 8.18], [7.25, 7.06, 1.07], [3.53, 4.51, 1.14], [3.97, 1.24, 3.26], [0.96, 0.35, 0.77]], "O": [[9.02, 5.41, 6.14], [9.83, 2.17, 8.99], [0.44, 1.1, 10.56], [6.38, 4.41, 2.42], [10.66, 7.31, 8.24], [4.53, 7.29, 4.35], [0.22, 4.31, 3.47], [7.26, 1.82, 5.33], [8.26, 10.44, 5.74], [2.49, 8.37, 5.16], [4.46, 3.5, 0.76], [4.41, 2.27, 5.94], [4.56, 5.01, 8.56], [9.97, 6.37, 10.45], [2.97, 10.85, 6.89], [7.66, 8.37, 1.0], [4.74, 2.42, 3.56], [4.6, 10.39, 0.43], [10.36, 8.32, 1.05], [2.52, 6.48, 8.3], [0.3, 9.41, 5.39], [2.76, 4.35, 2.18], [2.26, 10.82, 0.59], [2.69, 3.16, 9.36], [4.36, 8.2, 10.06], [8.69, 4.39, 3.39], [2.35, 6.24, 4.11], [6.25, 6.52, 0.37], [1.36, 7.52, 10.48], [1.01, 2.59, 7.76], [2.54, 4.28, 7.24], [2.02, 9.34, 8.47], [6.99, 0.09, 3.59], [4.04, 6.14, 6.41], [6.15, 8.52, 3.11], [8.97, 7.75, 5.8], [5.76, 10.7, 5.78], [7.83, 10.68, 1.11], [8.89, 1.82, 0.35], [3.52, 0.4, 4.13], [3.88, 1.15, 1.89], [8.0, 6.27, 1.98], [9.78, 2.26, 6.67], [6.78, 1.92, 1.37], [3.59, 5.49, 0.16], [7.2, 1.4, 8.08], [7.57, 3.91, 7.41], [5.23, 4.29, 4.95], [9.94, 6.26, 4.19], [4.18, 10.37, 8.81], [5.41, 2.54, 9.41], [1.13, 8.71, 3.29], [8.58, 8.21, 9.37], [8.54, 5.89, 8.53], [4.24, 7.58, 2.01], [0.65, 6.12, 1.57], [9.25, 10.66, 9.78], [9.11, 9.31, 3.35], [6.95, 6.06, 4.22], [0.15, 0.03, 1.76], [6.66, 6.18, 6.8], [6.38, 9.76, 9.74]], "P": [[3.45, 5.49, 7.63], [7.45, 5.27, 3.03], [4.88, 9.62, 9.95], [9.81, 1.16, 10.14], [7.86, 5.37, 7.17], [7.05, 0.29, 5.09], [9.45, 7.04, 9.1], [0.23, 7.1, 0.54]]}}, "density": {"method": "The volume that VASP's r²SCAN+rVV10 gave after the learned potential's quench.", "known_error": "It was 4% from the measured density (root mean square) in 45 oxide glasses and dense films.", "g_per_cm3": 2.25}, "thermal_conductivity": {"method": "Calculated by the harmonic theory of Allen and Feldman, in r²SCAN+rVV10 without spin, by our plane-wave PAW DFT code. That relaxed the cell's atoms again at its volume, to 0.003 eV/Å, and found its force constants by perturbation theory, at 500 eV and Γ. They were interpolated to 4×4×4 wavevectors, with the long-ranged forces of the Born charges. A mode's diffusivity sums its couplings to the others by the heat flux, and we gave that sum's delta function a Gaussian's standard deviation of 1.7 meV, which is four spacings of the lower half of the modes. The modes have Bose–Einstein statistics, and the structure is frozen at every temperature. Anharmonicity, the long free paths of sound waves, any electrons' heat and a film's interfaces are left out.", "known_error": "It usually reads low, and it failed its check on films. For about 55 bulk oxide glasses at room temperature, it gave a median 0.8 of the measured value, and 0.65 to 1.1 for eight in ten. About a quarter of those were measured as diffusivities, which we multiplied by our own heat capacities. For 19 oxide and nitride films the median was 0.8 too, but that range was 0.5 to 1.6, and it predicted the changes between one laboratory's films no better than assuming none. In–Zn and In–Ga–Zn oxides read 0.45 to 0.75, and no oxide of Hf or Zr could be checked. Other temperatures are nearly unchecked, and the cold values can be much lower still, as Si₃N₄'s was at 100 K.", "at_300_k_w_per_m_k": 0.666, "along_x_y_and_z_at_300_k_w_per_m_k": [0.8, 0.593, 0.605], "by_temperature_w_per_m_k": {"100 K": 0.35, "150 K": 0.466, "200 K": 0.552, "250 K": 0.616, "300 K": 0.666, "400 K": 0.737, "500 K": 0.785, "600 K": 0.817}}, "dielectric_response": {"method": "Perturbation theory in r²SCAN+rVV10 by our DFT code, on a shifted 2×2×2 mesh, with the ions' part from the harmonic modes at Γ. One soft mode can dominate that part in a cell.", "known_error": "These weren't themselves checked against measurements. In 356 oxide cells both constants were a median 2% above those of a method in VASP, whose static constant erred by about 25% against measured oxides. That one was 1.6 to 1.8 times too high for five of nine films with much La or Zr, and only 0.4 to 0.6 of the four highest measured constants, those of Nb₂O₅, SrTa₂O₆, LaLuO₃ and a bismuth borate.", "electronic_dielectric_constant": 2.24, "static_dielectric_constant": 4.63, "mean_born_charges_e": {"Al": 2.83, "B": 2.15, "O": -1.55, "P": 3.48}}, "notes_on_the_results": {"caution": ["In this cell, as last relaxed in r²SCAN+rVV10 by our DFT code, boron has only two neighbours within 2 Å at 1 of 16 sites. The learned potential's fast quench often leaves such atoms, which a real glass needn't have. In r²SCAN+rVV10, cells with them typically have a harmonic mode at 1,800 to 2,100 cm⁻¹, which cells without them lack."]}, "run_times": ["r²SCAN+rVV10 relaxation, perturbation theory with a field and Allen–Feldman sums in our DFT code (98 atoms): 403 s on 16 vCPUs (AMD EPYC)."]}